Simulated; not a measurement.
{"formula": "Ba2NiPdO5", "space_group": "Cmc2_1", "property": "Bader charges", "method": {"name": "r²SCAN+U (U = 2.4 eV on Ni), with Bader's analysis of the density", "program": "our DFT code", "known_error": "In our tests on over 100 crystals, our DFT code's and VASP's mean charges of an element differed by 0.01 e in the median, and by about 0.3 e at most, in perchlorates, where our DFT code's match a calculation with all the electrons."}, "notes": ["Sites are numbered by element in the order of the structure's list, and are given only where an element's atoms differ by 0.05 e or more.", "A Bader charge is not an oxidation state: in a salt it's usually smaller, and in an alloy it also counts how the atoms share the space.", "Our own script averages the atoms' charges, and gives any maximum of the density on a bond between two like atoms of a non-metal or metalloid to those atoms.", "Electrons between the atoms, as in an electride, count as an atom's unless the density has a maximum there.", "The remaining notes are on the crystal's structure and ground state.", "r²SCAN+U can choose the wrong magnetic order, or give one to a crystal that really has none."], "caution": "The crystal's structure or ground state is in some doubt; see the notes after the results.", "structure": {"cell": {"a": 3.469, "b": 14.97, "c": 10.446}, "sites": [["Ba", "4a", 0, 0.1145, 0], ["Ba", "4a", 0, 0.1295, 0.3822], ["Ni", "4a", 0, 0.4382, 0.2334], ["Pd", "4a", 0, 0.2104, 0.6728], ["O", "4a", 0, 0.0718, 0.658], ["O", "4a", 0, 0.2875, 0.0552], ["O", "4a", 0, 0.3087, 0.2934], ["O", "4a", 0, 0.3434, 0.6874], ["O", "4a", 0, 0.4966, 0.3917]], "relaxed_in": "r²SCAN+U (U = 2.4 eV on Ni)", "starting_structure": "a calculated one from the Alexandria database"}, "values": {"mean_charges_e": {"Ba": 1.56, "Ni": 1.28, "Pd": 1.26, "O": -1.13}, "charges_of_unlike_sites_e": {"O1": -1.13, "O2": -1.01, "O3": -1.04, "O4": -1.17, "O5": -1.31}, "mean_basin_volumes_Å3": {"Ba": 22.4, "Ni": 10.8, "Pd": 12.6, "O": 13.5}}, "ground_state": {"method": "r²SCAN+U", "program": "our DFT code", "energy_above_hull_meV_per_atom": 168, "magnetic_order": "ferromagnetic", "kind_of_order_is_decided_in_this_method": false}, "notes_on_the_results": {"notes": ["The remaining notes are on the crystal's structure and ground state.", "The magnetic order is undecided, since the lowest states are too close to rank with confidence.", "The crystal comes out as a metal with its U, which suits insulators: a U favours moments, and an order of charges or orbitals that would open a gap can be missed."]}, "run_times": {"this_property": ["Our DFT code, r²SCAN+U single point with Bader charges (18 atoms, 540 k-points, spin-polarised): 2.5 min on 16 vCPUs (AMD EPYC)."]}}